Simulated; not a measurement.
{"formula": "ScNiBi", "space_group": "F-43m", "property": "electronic permittivity and Born charges", "method": {"name": "HSE06 perturbation theory, with the ions held, on the structure from r²SCAN", "program": "dft", "known_error": "In our tests of HSE06 on 19 crystals without moments, the electronic permittivity was typically 2% from the measured one, and at worst 35% too low."}, "notes": ["The indices and the reflectance, at normal incidence, hold well below the gap and above the vibrations, and the polarisability is by Clausius and Mossotti's relation.", "The structure's stability wasn't tested in HSE06.", "The values leave out spin–orbit coupling.", "The remaining notes are on the crystal's structure and ground state.", "Without spin–orbit coupling, the gap in r²SCAN of a compound of Pb, Bi or Po can be far wider than the real one, as it is in PbTe and Bi₂Te₃."], "caution": "Some of these results are doubtful; see the notes after them.", "structure": {"cell": {"a": 6.21}, "sites": [["Sc", "4a", 0, 0, 0], ["Ni", "4c", 0.25, 0.25, 0.25], ["Bi", "4b", 0.5, 0.5, 0.5]], "relaxed_in": "r²SCAN", "starting_structure": "a calculated one from the Materials Project"}, "values": {"electronic_permittivity": 17.9, "refractive_index": 4.23, "principal_refractive_indices": [4.231, 4.231, 4.231], "birefringence": 0.0, "reflectance_below_the_gap": 0.382, "electronic_polarisability_Å3_per_formula_unit": 12.1, "electronic_permittivity_tensor": [[17.9, 0, 0], [0, 17.9, 0], [0, 0, 17.9]], "born_charges_e": [{"site": "Sc", "mean": 2.34}, {"site": "Ni", "mean": -2.44}, {"site": "Bi", "mean": 0.1}]}, "ground_state": {"method": "r²SCAN", "program": "dft", "energy_above_hull_meV_per_atom": 0, "magnetic_order": "none"}, "notes_on_the_results": {"notes": ["Where the gap without exact exchange is narrow or closed, as it is here, HSE06's electronic permittivity can be far off. In our test on PbS, as HSE06 relaxed it, it was 24% too low."]}, "run_times": {"this_property": ["HSE06 single point (3 atoms, 5×5×5 k-mesh): 7 s on 16 vCPUs (AMD EPYC).", "HSE06 DFPT permittivity and Born charges with their ground state (3 atoms, 5×5×5 k-mesh, 8×8×8 non-uniform k-mesh for the field's response in a reduced basis, 3×3×3 k-mesh for the exact exchange in that response): 73 s on 16 vCPUs (AMD EPYC).", "Together these used 21 vCPU-minutes."]}}